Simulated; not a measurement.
{"formula": "BaOsO5", "space_group": "Imm2", "property": "orbital make-up of the electronic states", "method": {"name": "r²SCAN, with Löwdin's projections of the states", "program": "our DFT code", "known_error": "In our tests on 61 crystals, our DFT code and VASP agreed within 0.05 eV on a centre and 1 point on a share nine times in ten, but another choice of orbitals often changes a share by 10 to 60% of itself, and typically moves a centre by 0.1 eV, or by 0.3 for an early metal's d and 0.7 for a metal's p."}, "notes": ["Our DFT code projects the states on free atoms' orbitals, made orthogonal by Löwdin's method, and our own script averages over energy, so counts and shares are approximate.", "A shell's centre is the mean energy of the middle 80% of its filled states, over all its element's atoms, and its marks are the means around their 10% and 90% points. Its count includes its share of the bonds, so a formally empty shell has one too.", "What a shell has below the lowest energy that is counted, as in the 2s bands of N, O and F, is left out, so its count can be short.", "Energies are from the valence-band top, and states are counted down to −12 eV, or −17 for Ba 5p. A shell may have gaps between its marks, so its centre is a mean and needn't be a level. Weight in a distant band can pull a mark far out, and the centre too.", "The shares of the highest filled and the lowest empty state are means over any states that are degenerate with them. Those within 0.3 eV can differ, since a flatter band nearby can outweigh that state.", "The rest of the states lies in shells that aren't named, such as most elements' outer s, or in no orbital, as between the atoms. Most metals' empty p shells aren't projected on, so their neighbours' counts and shares take in part of that weight.", "The empty d shell of Ba is projected on for the shares, and not for the counts.", "The d shell of Ba is wide enough to take in part of the neighbours' states, so its weight in the filled states can be too high.", "These states are calculated without spin–orbit coupling, which would split Ba 5p and Os 5d.", "The remaining notes are on the crystal's structure and ground state.", "The gap in r²SCAN is typically 20 to 30% too narrow, by our tests."], "structure": {"cell": {"a": 6.467, "b": 8.643, "c": 4.605}, "sites": [["Ba", "2a", 0, 0, 0], ["Os", "2b", 0, 0.5, 0.0698], ["O", "2b", 0, 0.5, 0.4451], ["O", "4c", 0.2254, 0, 0.4954], ["O", "4d", 0, 0.3034, 0.9586]], "relaxed_in": "r²SCAN", "starting_structure": "a calculated one from the Alexandria database"}, "values": {"filled_shells": {"Ba 5p": {"electrons_per_atom": 5.9, "centre_eV": -10.76, "lower_mark_eV": -10.9, "upper_mark_eV": -9.6}, "Os 5d": {"electrons_per_atom": 4.6, "centre_eV": -6.06, "lower_mark_eV": -6.5, "upper_mark_eV": -5.7}, "O 2p": {"electrons_per_atom": 4.8, "centre_eV": -2.73, "lower_mark_eV": -6.1, "upper_mark_eV": -0.8}}, "shares_within_0.3_eV_of_the_valence_band_top_percent": {"O 2p": 98, "Ba 5d": 1, "the rest": 1}, "shares_within_0.3_eV_of_the_conduction_band_bottom_percent": {"O 2p": 49, "Os 5d": 42, "Ba 5d": 5, "the rest": 3}, "shares_of_the_highest_filled_state_percent": {"O 2p": 99}, "shares_of_the_lowest_empty_state_percent": {"Os 5d": 44, "O 2p": 42, "Ba 5d": 13, "the rest": 1}}, "ground_state": {"method": "r²SCAN", "program": "our DFT code", "energy_above_hull_meV_per_atom": 50, "magnetic_order": "none"}, "notes_on_the_results": {"notes": ["The highest energy at which Ba 5p holds most of the states is −10.50 eV, and the next band begins 3.55 eV above that.", "The remaining notes are on the crystal's structure and ground state.", "The crystal lies 50 meV per atom above another structure of this formula, one from our own calculations in space group R32."]}, "run_times": {"this_property": ["Our DFT code, r²SCAN single point with density of states, 2 runs (7 atoms, 7×7×7 k-mesh, 15×15×15 k-mesh for the density of states): 28 to 44 s each on 16 vCPUs (Intel Xeon).", "Of these, the runs added for the analysis of the shells (methods run: r²SCAN) used 7.5 vCPU-minutes.", "Of these, the runs added for the analysis of the band edges (methods run: r²SCAN) used 12 vCPU-minutes.", "A calculation may also rest on runs that weren't added for it."]}}